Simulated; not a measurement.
{"formula": "CsMo2O2(PO4)(P2O7)", "space_group": "P2/c", "property": "dielectric response", "method": {"name": "r²SCAN+U (U = 2.7 eV on Mo) finite displacements for the vibrations and the Born charges, by forces and Berry phases, and HSE06 perturbation theory for the electronic permittivity, at 0 K, in its magnetic order", "program": "dft", "known_error": "In our tests of this method on magnetic insulators in which HSE06 gave a value, most of them with a U, the electronic permittivity was typically 5% from the measured one (12 crystals, whose mean errors reached 10%), and the static one typically 7% (15, many measured at room temperature, whose mean errors reached 21%), but no tested crystal had a moment on a 4d or 5d metal."}, "notes": ["Perturbation theory here doesn't take r²SCAN with spin, so the electronic permittivity is HSE06's, on the same structure.", "The indices and the reflectance, at normal incidence, hold well below the gap and above the vibrations, and the polarisability is by Clausius and Mossotti's relation. A single permittivity is a mean over directions, and the single index and the reflectance follow from the mean electronic permittivity. The principal indices are listed lowest first, and the birefringence is their spread.", "Tensors have x along a and y in the plane of a and b, and a Born tensor is that of the atom at its site's listed position, with a row for each direction of the field. An element's sites are numbered in the structure's order.", "The listed frequencies are harmonic, at Γ and transverse, with each degenerate set given once. Stability away from Γ wasn't calculated.", "The remaining notes are on the crystal's structure and ground state.", "The gap in r²SCAN+U may be too narrow, but a U on Mo or W can also open a gap in a crystal that is really a metal.", "r²SCAN+U can choose the wrong magnetic order, or give one to a crystal that really has none.", "A U can give moments to a compound with one d electron that really has none, as it does the metal SrVO₃, and VO₂, whose ions really pair."], "caution": "Some of these results are doubtful; see the notes after them.", "values": {"static_permittivity": 10.2, "electronic_permittivity": 2.88, "ionic_permittivity": 7.29, "refractive_index": 1.7, "principal_refractive_indices": [1.642, 1.71, 1.737], "birefringence": 0.095, "reflectance_below_the_gap": 0.067, "electronic_polarisability_Å3_per_formula_unit": 26.5, "static_permittivity_tensor": [[7.81, 0, 0.8], [0, 13.7, 0], [0.8, 0, 9.04]], "electronic_permittivity_tensor": [[2.76, 0, -0.13], [0, 2.92, 0], [-0.13, 0, 2.96]], "born_charges_e": [{"site": "Cs", "mean": 1.39, "tensor": [[1.61, 0, -0.26], [0, 1.29, 0], [-0.13, 0, 1.27]]}, {"site": "Mo", "mean": 5.02, "tensor": [[4.54, 0.25, -0.19], [0.05, 5.2, -0.28], [-0.66, 0.19, 5.31]]}, {"site": "P1", "mean": 4.65, "tensor": [[3.8, 0, -0.38], [0, 5.02, 0], [0.41, 0, 5.11]]}, {"site": "P2", "mean": 3.82, "tensor": [[3.31, -0.12, -0.58], [-0.5, 3.97, -1.02], [-0.4, -0.83, 4.18]]}, {"site": "O1", "mean": -1.55, "tensor": [[-1.4, 0, -0.47], [0, -1.3, 0], [-0.66, 0, -1.95]]}, {"site": "O2", "mean": -1.4, "tensor": [[-2.29, -0.7, -0.08], [-0.51, -1.02, -0.03], [-0.02, -0.12, -0.88]]}, {"site": "O3", "mean": -1.86, "tensor": [[-1.38, -0.45, 0.65], [-0.44, -1.64, 1.27], [0.68, 1.14, -2.57]]}, {"site": "O4", "mean": -1.91, "tensor": [[-1.09, -0.1, 0.04], [-0.29, -2.77, -1.29], [-0.05, -1.43, -1.86]]}, {"site": "O5", "mean": -2.11, "tensor": [[-1.2, 0.36, -0.35], [0.61, -1.92, 1.35], [-0.82, 1.29, -3.22]]}, {"site": "O6", "mean": -2.05, "tensor": [[-1.77, 0.92, 0.73], [1.25, -2.61, -1.06], [0.92, -1.08, -1.77]]}, {"site": "O7", "mean": -1.75, "tensor": [[-2.13, 0.7, 0.32], [0.99, -1.72, -0.15], [0.55, -0.22, -1.41]]}], "infrared_active_frequencies_cm-1": [21, 27, 71, 97, 116, 126, 129, 149, 151, 185, 187, 187, 216, 216, 223, 224, 237, 241, 263, 270, 287, 303, 323, 327, 343, 347, 356, 382, 399, 419, 477, 486, 511, 533, 539, 545, 580, 598, 626, 633, 803, 908, 970, 982, 1025, 1032, 1036, 1069, 1077, 1079, 1091, 1108, 1209, 1221], "permittivity_that_each_adds": [2.35, 1.44, 0.46, 0.0, 0.02, 0.05, 0.01, 0.0, 0.03, 0.0, 0.03, 0.0, 0.14, 0.08, 0.14, 0.02, 0.04, 0.06, 0.08, 0.07, 0.13, 0.07, 0.22, 0.01, 0.51, 0.1, 0.12, 0.15, 0.04, 0.01, 0.02, 0.01, 0.01, 0.03, 0.02, 0.0, 0.0, 0.06, 0.01, 0.0, 0.01, 0.02, 0.11, 0.01, 0.15, 0.06, 0.22, 0.06, 0.01, 0.01, 0.02, 0.0, 0.06, 0.01], "other_optical_frequencies_cm-1": [20, 22, 29, 65, 82, 92, 116, 125, 138, 140, 142, 153, 157, 174, 181, 199, 203, 228, 237, 253, 254, 261, 273, 280, 281, 313, 322, 350, 374, 378, 386, 398, 413, 465, 479, 504, 541, 553, 568, 580, 601, 632, 640, 796, 909, 978, 1000, 1027, 1032, 1034, 1069, 1074, 1080, 1102, 1112, 1132, 1208], "highest_polar_longitudinal_frequency_cm-1": 1264}, "structure": {"cell": {"a": 7.66, "b": 8.481, "c": 9.033, "beta": 101.32}, "sites": [["Cs", "2e", 0, 0.2016, 0.25], ["Mo", "4g", 0.2842, 0.2339, 0.9309], ["P", "2f", 0.5, 0.0462, 0.25], ["P", "4g", 0.3501, 0.4394, 0.6355], ["O", "2f", 0.5, 0.4649, 0.25], ["O", "4g", 0.0784, 0.1601, 0.9146], ["O", "4g", 0.2372, 0.3562, 0.7329], ["O", "4g", 0.2369, 0.4385, 0.0377], ["O", "4g", 0.3735, 0.1513, 0.14], ["O", "4g", 0.384, 0.0516, 0.8342], ["O", "4g", 0.4457, 0.3277, 0.5483]], "relaxed_in": "r²SCAN+U (U = 2.7 eV on Mo)", "starting_structure": "a calculated one from the Materials Project"}, "ground_state": {"method": "r²SCAN+U", "program": "dft", "energy_above_hull_meV_per_atom": 0, "magnetic_order": "antiferromagnetic"}, "notes_on_the_results": {"notes": ["Of the 7.29 that the ions add to the mean permittivity, 2.35 comes from the vibration at 21 cm⁻¹ (kinetic energy 79% Cs) and 1.44 from that at 27 cm⁻¹ (78% Cs and 10% O). The polar vibrations' mean frequency, weighted by what each adds and taken over inverse squares, is 32 cm⁻¹.", "The lowest optical vibration's kinetic energy is 49% Cs and 47% O, and the highest one's 63% O and 37% P.", "The lowest vibration at Γ, at 20 cm⁻¹, is too near zero to tell whether the crystal would distort.", "The structure's symmetry forbids piezoelectricity.", "For comparison, the crystal was relaxed again and calculated wholly in PBEsol, with a U of 4.38 eV on Mo. Its volume there is 3.2% larger. Its gap on the k-mesh is then 2.45 eV. That gives a mean electronic permittivity of 3.08 and a static one of 8.63, with the lowest vibration at 21 cm⁻¹. That relaxation, and any run in PBEsol with phonons or Berry phases, count in this record's times, but not in its values."]}, "run_times": {"this_property": ["r²SCAN+U finite-difference Γ-point phonons with their ground state (38 atoms, 36 k-points, spin-polarised): 94 min on 16 vCPUs (Intel Xeon).", "r²SCAN+U single point with Berry-phase polarisation, 58 runs (38 atoms, 4×4×4 k-mesh, spin-polarised): 47 s to 2.7 min each on 16 vCPUs, summing to 98 min.", "HSE06 single point (38 atoms, 12 k-points, spin-polarised): 11 min on 16 vCPUs (Intel Xeon).", "HSE06 DFPT permittivity and Born charges with their ground state (38 atoms, 12 k-points, further k-points of its own for the field's response, spin-polarised): 15 min on 32 vCPUs (Intel Xeon).", "PBEsol+U single point, 3 runs (38 atoms, spin-polarised): from 28 s (3×3×3 k-mesh) to 88 s (72 k-points) on 16 vCPUs (Intel Xeon), summing to 2.5 min.", "PBEsol+U search for the lowest filling of the orbitals (38 atoms, 6 k-points, spin-polarised, light settings): 1.9 min on 4 vCPUs (Intel Xeon).", "PBEsol+U relaxation (38 atoms, 3×3×3 k-mesh, spin-polarised, 8 steps): 42 s on 16 vCPUs (AMD EPYC).", "PBEsol+U single point with band energies, 2 runs (38 atoms, 72 k-points, spin-polarised): 96 s (bands at 40 k-points) and 2.8 min (bands at 69 k-points) on 16 vCPUs (Intel Xeon).", "PBEsol+U DFPT Γ-point phonons, permittivity and Born charges with their ground state (38 atoms, 36 k-points, further k-points of its own for the field's response, spin-polarised): 28 min on 16 vCPUs (Intel Xeon).", "Together these used 72 vCPU-hours."]}}